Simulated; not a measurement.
{"formula": "KIO4", "space_group": "I4_1/a", "property": "point defect", "of": {"defect": "K vacancy"}, "method": {"name": "HSE06 supercell at one k-point, with the atoms held where r²SCAN left them after a search in PBEsol, and corrected for its size", "program": "VASP 6.6.1, with our DFT code for the band gap and the permittivities, and pydefect 0.10.1 for the correction", "known_error": "This sort of defect wasn't checked systematically, but donors' levels deeper than 0.1 eV were 0.3 eV from measured ones on average, and anion vacancies' 0.5 eV; it binds localised holes less deeply than our study in r²SCAN, by up to 2 eV in the widest gaps."}, "notes": ["Charges from +3 to −1 were calculated, in a supercell of 60 atoms whose images lie 11.0 Å apart. There, at one mean-value k-point, away from Γ, VASP relaxed 15 defect structures with PBEsol, and then, with r²SCAN, the best at each charge that the defect held. A relaxation stops, often at its first step in the second functional, once it is predicted to gain under 4 meV more in the first or 8 meV in the second, and that gain is counted. One that runs out of steps may have up to 50 meV left. The size correction (after Kumagai and Oba) uses a static permittivity of 5.4 to 5.9 by axis.", "VASP then ran HSE06 on three of the defect's structures and on the perfect cell, with the atoms held. Those are the states that were stable in r²SCAN or might become so, and the hybrid hasn't tested any other charge. The valence-band top is the perfect cell's highest level, moved by r²SCAN's step from its k-point to the true top, and the gap of 4.4 eV is HSE06's by our DFT code. These values leave out spin–orbit coupling, which hardly changes the ground state's gap.", "Only the nearest neighbours are listed, so longer bonds may be left out.", "The remaining notes are on the crystal's structure and ground state.", "The gap in r²SCAN is typically 20 to 30% too narrow, by our tests."], "caution": "Some of these results are doubtful; see the notes after them.", "structure": {"origin_choice": 2, "cell": {"a": 5.746, "c": 12.481}, "sites": [["K", "4a", 0, 0.25, 0.125], ["I", "4b", 0, 0.25, 0.625], ["O", "16f", 0.1334, 0.0314, 0.7046]], "relaxed_in": "r²SCAN", "starting_structure": "a calculated one from the Materials Project"}, "values": {"host_band_gap_eV": 4.44, "stable_charges": [0, -1], "further_charges_may_be_stable": true, "transition_levels": [{"charges": "0/-1", "above_valence_band_eV": 1.36, "below_conduction_band_eV": 3.08}]}, "ground_state": {"method": "r²SCAN", "program": "our DFT code", "energy_above_hull_meV_per_atom": 78, "magnetic_order": "none"}, "notes_on_the_results": {"notes": ["As the Fermi level rises through the gap, the defect's charge goes from 0 to −1. (0/−1) lies 1.36 eV above the valence-band top and 3.08 eV below the conduction-band bottom. No positive state was found to be stable in the gap (but no starting structure put a second hole into the first one's distortion).", "Counting from the valence-band top, the study from r²SCAN's energies, in the same gap, has (0/−1) at 1.81 eV. That study's energy at a charge of 0 isn't plain r²SCAN's, whose self-interaction tends to spread a carrier. The trapped hole's energy is taken from its orbital, as calculated in the same structure without that carrier.", "At a charge of −1, its 8 nearest O (at first 2.78 to 2.84 Å away) move about 0.05 Å outwards. At a charge of 0, with one unpaired electron and 89% of the atoms' spin on two O, one O atom nearby moves 1.8 Å, and then has 1 O at 1.31 Å.", "At a charge of 0, HSE06 leaves a force of 1.7 eV/Å, net of any in the perfect cell, on an atom, so that state might gain up to some tenths of an eV by relaxing. With self-interaction taken out, the study in r²SCAN traps a hole 1.81 eV from the valence-band top, at a charge of 0. Methods can differ by half an eV or more on such a carrier, even on one structure.", "At a charge of +1, r²SCAN's own state would be stable. It is left out, since this method can't put a further hole's energy on the same footing as the trapped first one's, so the defect may well turn positive.", "HSE06 often makes so wide a gap too narrow, by a few tenths of an eV or, in the widest, by over 2 eV, so levels may lie further from one edge or both than is given, and one just inside the true gap may be missed."]}, "run_times": {"this_property": ["Our DFT code, r²SCAN single point (12 atoms, 4×4×4 k-mesh): 11 s on 4 vCPUs (Intel Xeon).", "Our DFT code, HSE06 single point with band energies (12 atoms, 32 k-points, bands at 1 k-point): 17 s on 16 vCPUs (AMD EPYC).", "Our DFT code, r²SCAN single point with band energies (12 atoms, 5×5×5 k-mesh, bands at 4 k-points): 13 s on 4 vCPUs (Intel Xeon).", "Our DFT code, r²SCAN DFPT Γ-point phonons, permittivity and Born charges with their ground state (12 atoms, 4×4×4 k-mesh, further k-points of its own for the field's response): 17 s on 16 vCPUs (AMD EPYC).", "pydefect, finite-size charge corrections, 24 runs: 2 to 3 s each on 4 vCPUs (AMD EPYC), summing to 51 s.", "Its runs, timed or not, include those on the perfect crystal, and the semilocal search for the defect's structures."]}}